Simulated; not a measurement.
{"formula": "SrCa5Se6", "space_group": "C2/m", "property": "Seebeck coefficient against doping and temperature", "of": {"carriers": "holes"}, "method": {"name": "Boltzmann equation at a constant relaxation time, on HSE06's bands with spin–orbit coupling, as our own script fitted them to its levels and r²SCAN's", "program": "The DFT code and BoltzTraP2 26.3.1", "known_error": "In our only tests with gaps over 1 eV in r²SCAN, on three oxides and TiCoSb, whose gaps reach 2.2 eV, it fell short of all 14 measured coefficients, typically by a third."}, "notes": ["BoltzTraP2 interpolated the bands from 409 k-points that symmetry leaves distinct, and misses further points near the edges by about 2 meV.", "Each mass is that of one parabolic band with as many holes and the same conductivity or Seebeck coefficient.", "The values without an axis are for grains of all orientations side by side. In so low a symmetry the axes are the conductivity's principal ones, which are found anew at each doping and temperature.", "While one sign of carrier conducts, the coefficient depends on how the relaxation time changes with energy, and not on its length. The second set of values has scattering in proportion to the density of states, which in doped crystals missed measurements by more, nearly always falling short, and sometimes had the wrong sign.", "The highest power factor is sought among the dopings of 10¹⁷ to 10²¹ per cm³ that give the coefficient the carriers' own sign, and leave the Fermi level within 0.5 eV of the gap.", "Doping only moves the Fermi level in the static crystal's bands, which is crude at 10²¹ per cm³. Phonon drag and polarons are left out, and whether the crystal can be so doped or so heated isn't calculated.", "The remaining notes are on the crystal's structure and ground state.", "The gap in r²SCAN+rVV10 is typically 20 to 30% too narrow, by our tests."], "structure": {"cell": {"a": 7.308, "b": 12.658, "c": 7.307, "beta": 109.48}, "sites": [["Sr", "2a", 0, 0, 0], ["Ca", "2d", 0, 0.5, 0.5], ["Ca", "4g", 0, 0.333, 0], ["Ca", "4h", 0, 0.1658, 0.5], ["Se", "4i", 0.256, 0, 0.7452], ["Se", "8j", 0.2447, 0.3295, 0.7458]], "relaxed_in": "r²SCAN+rVV10", "starting_structure": "a calculated one from the Alexandria database"}, "values": {"net_doping_per_cm3": [1e+18, 1e+19, 1e+20, 1e+21], "seebeck_coefficient_microvolt_per_K": {"300 K": [482, 287, 116, 32], "600 K": [575, 378, 191, 66], "900 K": [633, 435, 244, 98]}, "seebeck_coefficient_with_scattering_by_density_of_states_microvolt_per_K": {"300 K": [428, 236, 77, 6], "600 K": [518, 321, 138, 18], "900 K": [570, 372, 182, 35]}, "seebeck_coefficient_by_axis_microvolt_per_K": {"best conducting": {"300 K": [481, 286, 116, 32], "600 K": [574, 377, 191, 66], "900 K": [633, 436, 244, 96]}, "second": {"300 K": [482, 287, 116, 31], "600 K": [575, 378, 191, 65], "900 K": [633, 435, 244, 98]}, "third": {"300 K": [482, 287, 116, 31], "600 K": [575, 378, 191, 66], "900 K": [633, 436, 244, 98]}}, "conductivity_over_relaxation_time_1e18_per_ohm_m_s": {"300 K": [0.044, 0.44, 4.2, 30], "600 K": [0.04, 0.4, 3.9, 30], "900 K": [0.037, 0.37, 3.6, 29]}, "conductivity_over_relaxation_time_by_axis_1e18_per_ohm_m_s": {"best conducting": {"300 K": [0.044, 0.44, 4.2, 31], "600 K": [0.041, 0.4, 3.9, 30], "900 K": [0.037, 0.37, 3.6, 29]}, "second": {"300 K": [0.044, 0.44, 4.2, 30], "600 K": [0.041, 0.4, 3.9, 30], "900 K": [0.037, 0.37, 3.6, 29]}, "third": {"300 K": [0.044, 0.44, 4.2, 30], "600 K": [0.04, 0.4, 3.9, 29], "900 K": [0.037, 0.37, 3.6, 28]}}, "fermi_level_below_the_valence_band_top_eV": {"300 K": [-0.08, -0.02, 0.08, 0.33], "600 K": [-0.22, -0.1, 0.04, 0.31], "900 K": [-0.38, -0.2, 0.0, 0.29]}, "conductivity_mass_in_electron_masses": {"300 K": [0.64, 0.64, 0.68, 0.93], "600 K": [0.7, 0.7, 0.73, 0.95], "900 K": [0.76, 0.77, 0.79, 0.99]}, "seebeck_mass_in_electron_masses": {"300 K": [0.91, 0.91, 0.93, 1.1], "600 K": [0.94, 0.94, 0.95, 1.1], "900 K": [0.98, 0.99, 1.0, 1.2]}, "highest_power_factor_over_relaxation_time_1e10_W_per_m_K2_s": {"300 K": 5.7, "600 K": 15, "900 K": 28}, "doping_at_that_power_factor_per_cm3": {"300 K": 7e+19, "600 K": 2e+20, "900 K": 5e+20}, "seebeck_coefficient_at_that_power_factor_microvolt_per_K": {"300 K": 138, "600 K": 140, "900 K": 129}, "gap_of_these_bands_eV": 2.83}, "ground_state": {"method": "r²SCAN+rVV10", "program": "dft", "energy_above_hull_meV_per_atom": 8, "magnetic_order": "none"}, "notes_on_the_results": {"notes": ["The bands are r²SCAN's, corrected by a fit to HSE06's own levels at 38 k-points. Near the edges the fit misses a point that is left out of it by about 4 meV, on average.", "The bands have a gap of 2.83 eV, against a gap of 2.38 eV in r²SCAN with spin–orbit coupling.", "Within 0.3 eV of their top, the valence bands have maxima at Γ (one valley, shared by 2 bands)."]}, "run_times": {"this_property": ["r²SCAN single point, 2 runs (12 atoms): 13 s (36 k-points) and 22 s (5×5×5 k-mesh) on 4 vCPUs (AMD EPYC).", "r²SCAN single point with band energies (12 atoms, 36 k-points, bands at 84 k-points): 15 s on 16 vCPUs (AMD EPYC).", "r²SCAN single point with band energies, 2 runs (12 atoms, 36 k-points): 18 s (bands at 30 k-points) and 23 s (bands at 34 k-points) on 4 vCPUs (AMD EPYC).", "r²SCAN+SOC single point with band energies, 9 runs (12 atoms, 36 k-points): from 14 s (bands at 7 k-points) to 46 s (bands at 67 k-points) on 16 vCPUs, summing to 5.3 min.", "Gaussian-process model of a hybrid's correction to the bands, 3 runs: 1 to 2 s each on 4 vCPUs (AMD EPYC), summing to 5 s.", "HSE06+SOC single point with band energies, 3 runs (12 atoms, 18 k-points, light settings): from 55 s (bands at 9 k-points) to 81 s (bands at 12 k-points) on 32 vCPUs (AMD EPYC), summing to 3.3 min.", "BoltzTraP2, band interpolation and Boltzmann transport (12 atoms, 10 bands, 409 irreducible k-points): 6 s on 4 vCPUs (AMD EPYC).", "BoltzTraP2, band interpolation and search for valleys (12 atoms, 10 bands, 409 irreducible k-points): 4 s on 4 vCPUs (AMD EPYC).", "Together these used 3.3 vCPU-hours."]}}